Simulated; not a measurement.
{"series": "CCHCO* → CCHC* + O*, on the clean faces of conductors", "what_changes": "the face", "about": "These values are gathered from the members' own records, and the series may have further members that aren't given here. A pair of members is compared in the methods that have both. The methods disagree on it if two put it in opposite orders, each by more than any stated margin, and it's otherwise too close to tell if one is within that margin. Signs are counted likewise. A percentage is null where the mean size is within the margin. Agreement between methods doesn't show that they're right.", "quantities": [{"quantity": "the reaction's energy, in eV", "methods_and_checks": ["Plane-wave PAW DFT. rev-vdW-DF2 made the structures and vibrations, from starts that learned potentials proposed, and r²SCAN+rVV10, optB88-vdW and RPBE are single points on those structures. optB88-vdW is close kin to rev-vdW-DF2, so their agreement shows little, and RPBE has no dispersion, so it binds large fragments too weakly. A star marks what is adsorbed. Each fragment is alone in its cell on a clean face, where a film that grows is crowded and rough. Energies are electronic, with no zero-point energy unless they say so. Against 9 binding energies of H, O and small molecules on Ru, Rh and Ir, derived from measurements, the mean absolute error was 0.33 eV (29% of the mean size) in rev-vdW-DF2, 0.49 (43%) in r²SCAN+rVV10, 0.33 (29%) in optB88-vdW and 0.29 (25%) in RPBE. In rev-vdW-DF2, all of them were too strong. RPBE's error is mostly that of NH₃ and two alkanes, which it binds too weakly or not at all. In rev-vdW-DF2, 7 differences between them of over 0.2 eV (0.61 on average) were 25% off, and 100% had the right sign. So rev-vdW-DF2 missed our pass mark (0.2 eV and 25%, with differences under 50% off and 85% right in sign). Trends between faces are barely tested. No measured case had a halogen, a precursor or a large ligand, or was on Mo or a compound."], "members": [{"member": "Ir(100)", "rev-vdW-DF2": 0.72, "r²SCAN+rVV10": 0.62, "optB88-vdW": 0.69, "RPBE": 0.97}, {"member": "Ir(211)", "rev-vdW-DF2": -0.07, "r²SCAN+rVV10": -0.22, "optB88-vdW": -0.06, "RPBE": 0.1}], "agreement": {"margin": 0.05, "all methods but RPBE": {"on_each_member's_sign": {"agree": 2, "disagree": 0}, "on_each_pair's_order": {"agree": 1, "disagree": 0}}, "all methods": {"on_each_member's_sign": {"agree": 1, "disagree": 1}, "on_each_pair's_order": {"agree": 1, "disagree": 0}}, "r²SCAN+rVV10 against rev-vdW-DF2": {"on_each_member's_sign": {"agree": 2, "disagree": 0}, "on_each_pair's_order": {"agree": 1, "disagree": 0}, "mean_difference": -0.125, "mean_absolute_difference_as_percent_of_the_mean_size": 31.6, "mean_absolute_difference_in_changes_between_members_as_percent_of_their_mean_size": 6.3}, "optB88-vdW against rev-vdW-DF2": {"on_each_member's_sign": {"agree": 2, "disagree": 0}, "on_each_pair's_order": {"agree": 1, "disagree": 0}, "mean_difference": -0.01, "mean_absolute_difference_as_percent_of_the_mean_size": 5.1, "mean_absolute_difference_in_changes_between_members_as_percent_of_their_mean_size": 5.1}, "RPBE against rev-vdW-DF2": {"on_each_member's_sign": {"agree": 1, "disagree": 1}, "on_each_pair's_order": {"agree": 1, "disagree": 0}, "mean_difference": 0.21, "mean_absolute_difference_as_percent_of_the_mean_size": 53.2, "mean_absolute_difference_in_changes_between_members_as_percent_of_their_mean_size": 10.1}}}, {"quantity": "the barrier, as the rise from the reactants to the highest of them, the top and the products, in eV", "methods_and_checks": ["Plane-wave PAW DFT. rev-vdW-DF2 made the structures and vibrations, from starts that learned potentials proposed, and r²SCAN+rVV10, optB88-vdW and RPBE are single points on those structures. optB88-vdW is close kin to rev-vdW-DF2, so their agreement shows little, and RPBE has no dispersion, so it binds large fragments too weakly. A star marks what is adsorbed. Each fragment is alone in its cell on a clean face, where a film that grows is crowded and rough. Energies are electronic, with no zero-point energy unless they say so. Against 15 barriers of small molecules on Ru, Rh, Ir and NiAl, derived from measurements (three are those of functionals that match molecular beams, one of them RPBE), the mean absolute error was 0.41 eV (46% of the mean size) in rev-vdW-DF2, 0.50 (55%) in r²SCAN+rVV10, 0.35 (39%) in optB88-vdW and 0.16 (18%) in RPBE. On average rev-vdW-DF2 put the 7 from the gas 0.56 eV (77%) too low, the 5 splittings on the surface 0.29 eV (31%) too low and the 3 recombinations 0.28 eV (22%) too high. In rev-vdW-DF2, 29 differences between them of over 0.2 eV (0.87 on average) were 58% off, and 86% had the right sign. So rev-vdW-DF2 missed our pass mark (0.2 eV and 25%, with differences under 50% off and 85% right in sign). RPBE met it. Trends between faces are barely tested. No measured case had a halogen, a precursor or a large ligand, or was on Mo or a silicide."], "members": [{"member": "Ir(100)", "rev-vdW-DF2": 1.25, "r²SCAN+rVV10": 1.26, "optB88-vdW": 1.27, "RPBE": 1.54}, {"member": "Ir(211)", "rev-vdW-DF2": 1.64, "r²SCAN+rVV10": 1.61, "optB88-vdW": 1.7, "RPBE": 1.94}], "agreement": {"margin": 0.05, "all methods but RPBE": {"on_each_member's_sign": {"agree": 2, "disagree": 0}, "on_each_pair's_order": {"agree": 1, "disagree": 0}}, "all methods": {"on_each_member's_sign": {"agree": 2, "disagree": 0}, "on_each_pair's_order": {"agree": 1, "disagree": 0}}, "r²SCAN+rVV10 against rev-vdW-DF2": {"on_each_member's_sign": {"agree": 2, "disagree": 0}, "on_each_pair's_order": {"agree": 1, "disagree": 0}, "mean_difference": -0.01, "mean_absolute_difference_as_percent_of_the_mean_size": 1.4, "mean_absolute_difference_in_changes_between_members_as_percent_of_their_mean_size": 10.3}, "optB88-vdW against rev-vdW-DF2": {"on_each_member's_sign": {"agree": 2, "disagree": 0}, "on_each_pair's_order": {"agree": 1, "disagree": 0}, "mean_difference": 0.04, "mean_absolute_difference_as_percent_of_the_mean_size": 2.8, "mean_absolute_difference_in_changes_between_members_as_percent_of_their_mean_size": 10.3}, "RPBE against rev-vdW-DF2": {"on_each_member's_sign": {"agree": 2, "disagree": 0}, "on_each_pair's_order": {"agree": 1, "disagree": 0}, "mean_difference": 0.295, "mean_absolute_difference_as_percent_of_the_mean_size": 20.4, "mean_absolute_difference_in_changes_between_members_as_percent_of_their_mean_size": 2.6}}}]}